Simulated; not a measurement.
{"formula": "Pb5(PO4)3Br", "space_group": "P6_3/m", "property": "elastic stiffness", "method": {"name": "r²SCAN, from the stresses under small strains with the atoms relaxed, at 0 K", "program": "dft", "known_error": "In our tests of r²SCAN on semiconductors and insulators without moments, the bulk modulus was typically 6% from the measured one (167 crystals), and the shear modulus 4%, mostly too high (57)."}, "notes": ["The values leave out spin–orbit coupling.", "The remaining notes are on the crystal's structure and ground state.", "The gap in r²SCAN is typically 20 to 30% too narrow, by our tests.", "With spin–orbit coupling a gap in r²SCAN is usually too narrow, so it needn't be nearer the real one than the gap without."], "caution": "Some of these results are doubtful; see the notes after them.", "structure": {"cell": {"a": 10.145, "c": 7.323}, "sites": [["Pb", "4f", "1/3", "2/3", 0.0063], ["Pb", "6h", 0.265, 0.0129, 0.25], ["P", "6h", 0.4139, 0.3765, 0.25], ["O", "6h", 0.1345, 0.6465, 0.25], ["O", "6h", 0.5335, 0.1261, 0.25], ["O", "12i", 0.0919, 0.3643, 0.5798], ["Br", "2b", 0, 0, 0]], "relaxed_in": "r²SCAN", "starting_structure": "a calculated one from the Materials Cloud three-dimensional crystals database, as copied in the data set Massive Atomic Diversity"}, "values": {"bulk_modulus_GPa": null, "shear_modulus_GPa": null, "young_modulus_GPa": null, "poisson_ratio": null, "elastically_stable": null, "elastic_constants_GPa": null, "density_g_per_cm3": 7.13}, "ground_state": {"method": "r²SCAN", "program": "dft", "energy_above_hull_meV_per_atom": 0, "magnetic_order": "none"}, "notes_on_the_results": {"notes": ["A strain of about 1% moves atoms by up to 0.16 Å, too far for the stresses to be taken as linear in it, so there are no reliable elastic constants. The crystal is very soft along that motion, or unstable. Atoms of the site O3, counting that element's sites in the structure's order, move furthest, one of them roughly along [011], under the strain ε₁ = +0.2%, ε₂ = +0.8%, ε₄ = +0.8%, ε₅ = +1.3%, ε₆ = −0.9% (x along a and y in the plane of a and b).", "A linear fit to the stresses all the same gives, in GPa, C₁₁ = 78.8, C₁₂ = 27.3, C₁₃ = 41.4, C₃₃ = 107, C₄₄ = 22.2 (atoms relaxed under strains of about 1%, x along a and y in the plane of a and b). Hill's mean of those gives a bulk modulus of 52.6 GPa and a shear modulus of 24.1 GPa. These numbers may be far off, and don't count as results.", "The remaining notes are on the crystal's structure and ground state.", "The ground state's band edges weren't searched for again with spin–orbit coupling, so its gap with that may be too wide."]}, "run_times": {"this_property": ["r²SCAN relaxation in a fixed cell for the elastic constants, 4 runs (42 atoms, 36 k-points): from 32 s (6 steps) to 2.1 min (10 steps) on 16 vCPUs (AMD EPYC), summing to 4.7 min."]}}